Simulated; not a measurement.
{"series": "interstitial H beside site 99 in a stack of HfO₂/SiO₂ on Si(001), and in stacks of the same bonding, by the channel's share of Ge", "what_changes": "the channel's share of Ge", "about": "These values are gathered from the members' own records, and the series may have further members that aren't given here. A pair of members is compared in the methods that have both. The methods disagree on it if two put it in opposite orders, each by more than any stated margin, and it's otherwise too close to tell if one is within that margin. Signs are counted likewise. A percentage is null where the mean size is within the margin. Agreement between methods doesn't show that they're right.", "quantities": [{"quantity": "the formation energy of charge +1, in eV, with atoms exchanged with their elements and the Fermi level at the valence edge that each member names", "methods_and_checks": ["Plane-wave PAW DFT, with waves that fade out about a cutoff of 510 eV and end at 561, the one k-point (¼, ¼, ¼) and 0.01 eV of Gaussian smearing. The meta-GGA r²SCAN and the screened hybrid HSE06 each relaxed all the atoms, at a fixed lattice. Each cell is a periodic stack of 200 to 350 atoms or so, and a charge's images are corrected for in a model of layered dielectrics. Each charge has the lowest form that a search found near that site with the charge kept at the defect. Where a level lies outside the stack's gap, one of its charges is only metastable, and may lie several eV over a form that gives its carrier to the bands. A layer's band edges are calculated apart, in the same functional on a k-mesh, and lined up by the potential at its inner atoms. They are the bulk material's, and lack a thin layer's confinement, though a monolayer's are those of the lone sheet. A crystal's have r²SCAN's shift from spin–orbit coupling, which nothing else has, and a glass's lie in the tails of its bands. Against 10 measured levels of dangling bonds at Si and SiC under SiO₂, HSE06 was 0.58 eV off on average (28% of the gap). That failed our check, as it did no better between like cases than predicting no change. On Si its +1/0 levels were on average 0.31 eV too low (28%), and its 0/−1 levels 0.13 eV too high (12%). On SiC those of a C adatom over a second-layer C, which may not be the measured centre, were 2.01 eV too high (62%). Against 46 measured levels of main-group defects in bulk crystals, placed in the middle of such stacks' channels, HSE06 gave a value for 43, and was 0.13 eV off on average (7% of the gap). That missed our marks, but beat predicting no change between like cases. Against 24 measured levels of transition metals placed likewise, HSE06 was 0.18 eV off on average (13% of the gap). That passed our check. Against 9 measured levels in insulators, which are less surely assigned, HSE06 gave a value for 7, and was 0.54 eV off on average (8% of the insulator's calculated gap), mostly too low. That missed our marks, but beat predicting no change between like cases. Against 36 measured valence offsets at insulators, HSE06 was 0.73 eV off on average (36% of their size), mostly too low. That missed our marks, but beat predicting no change between like cases. HSE06's isotropic hyperfine couplings were a median of 22% from 9 measured ones. That missed our marks, but beat predicting no change between like cases."], "members": [{"member": "0%: interstitial H, 0.9 Å into the Si from interface 1, the upper (001) face of Si under SiO₂ (started beside O99), from the valence edge of Si", "note": "In HSE06's charge 0 and −1 the defect's rebonding has left Si88 short of a bond, about 5 Å away and 1.9 Å into the Si from interface 1, the upper (001) face of Si under SiO₂. In charge 0 an unpaired electron is centred there. A carrier on such an atom counts as staying at the defect, but the place given and the model of the images don't follow it there. "}, {"member": "25%: interstitial H, 0.9 Å into the Si₀.₇₅Ge₀.₂₅ from interface 1, the upper (001) face of Si₀.₇₅Ge₀.₂₅ under SiO₂ (started beside O99), from the valence edge of Si₀.₇₅Ge₀.₂₅", "note": "In HSE06's charge 0 and −1 the defect's rebonding has left Si88 short of a bond, about 5 Å away and 1.9 Å into the Si₀.₇₅Ge₀.₂₅ from interface 1, the upper (001) face of Si₀.₇₅Ge₀.₂₅ under SiO₂. In charge 0 an unpaired electron is centred there. A carrier on such an atom counts as staying at the defect, but the place given and the model of the images don't follow it there. ", "HISS": 0.6}, {"member": "50%: interstitial H, 0.7 Å into the Si₀.₅Ge₀.₅ from interface 1, the upper (001) face of Si₀.₅Ge₀.₅ under SiO₂ (started beside O99), from the valence edge of Si₀.₅Ge₀.₅", "note": "In HSE06's charge 0 and −1 the defect's rebonding has left Ge87 short of a bond, about 5 Å away and 1.8 Å into the Si₀.₅Ge₀.₅ from interface 1, the upper (001) face of Si₀.₅Ge₀.₅ under SiO₂. In charge 0 an unpaired electron is centred there. A carrier on such an atom counts as staying at the defect, but the place given and the model of the images don't follow it there. ", "HISS": 0.79}]}, {"quantity": "the formation energy of charge 0, in eV, with atoms exchanged with their elements", "methods_and_checks": ["Plane-wave PAW DFT, with waves that fade out about a cutoff of 510 eV and end at 561, the one k-point (¼, ¼, ¼) and 0.01 eV of Gaussian smearing. The meta-GGA r²SCAN and the screened hybrid HSE06 each relaxed all the atoms, at a fixed lattice. Each cell is a periodic stack of 200 to 350 atoms or so, and a charge's images are corrected for in a model of layered dielectrics. Each charge has the lowest form that a search found near that site with the charge kept at the defect. Where a level lies outside the stack's gap, one of its charges is only metastable, and may lie several eV over a form that gives its carrier to the bands. A layer's band edges are calculated apart, in the same functional on a k-mesh, and lined up by the potential at its inner atoms. They are the bulk material's, and lack a thin layer's confinement, though a monolayer's are those of the lone sheet. A crystal's have r²SCAN's shift from spin–orbit coupling, which nothing else has, and a glass's lie in the tails of its bands. Against 10 measured levels of dangling bonds at Si and SiC under SiO₂, HSE06 was 0.58 eV off on average (28% of the gap). That failed our check, as it did no better between like cases than predicting no change. On Si its +1/0 levels were on average 0.31 eV too low (28%), and its 0/−1 levels 0.13 eV too high (12%). On SiC those of a C adatom over a second-layer C, which may not be the measured centre, were 2.01 eV too high (62%). Against 46 measured levels of main-group defects in bulk crystals, placed in the middle of such stacks' channels, HSE06 gave a value for 43, and was 0.13 eV off on average (7% of the gap). That missed our marks, but beat predicting no change between like cases. Against 24 measured levels of transition metals placed likewise, HSE06 was 0.18 eV off on average (13% of the gap). That passed our check. Against 9 measured levels in insulators, which are less surely assigned, HSE06 gave a value for 7, and was 0.54 eV off on average (8% of the insulator's calculated gap), mostly too low. That missed our marks, but beat predicting no change between like cases. Against 36 measured valence offsets at insulators, HSE06 was 0.73 eV off on average (36% of their size), mostly too low. That missed our marks, but beat predicting no change between like cases. HSE06's isotropic hyperfine couplings were a median of 22% from 9 measured ones. That missed our marks, but beat predicting no change between like cases."], "members": [{"member": "0%: interstitial H, 1.4 Å into the amorphous SiO₂ from interface 1, the upper (001) face of Si under SiO₂ (started beside O99), from the valence edge of Si", "note": "In HSE06's charge 0 and −1 the defect's rebonding has left Si88 short of a bond, about 5 Å away and 1.9 Å into the Si from interface 1, the upper (001) face of Si under SiO₂. In charge 0 an unpaired electron is centred there. A carrier on such an atom counts as staying at the defect, but the place given and the model of the images don't follow it there. "}, {"member": "25%: interstitial H, 1.4 Å into the amorphous SiO₂ from interface 1, the upper (001) face of Si₀.₇₅Ge₀.₂₅ under SiO₂ (started beside O99), from the valence edge of Si₀.₇₅Ge₀.₂₅", "note": "In HSE06's charge 0 and −1 the defect's rebonding has left Si88 short of a bond, about 5 Å away and 1.9 Å into the Si₀.₇₅Ge₀.₂₅ from interface 1, the upper (001) face of Si₀.₇₅Ge₀.₂₅ under SiO₂. In charge 0 an unpaired electron is centred there. A carrier on such an atom counts as staying at the defect, but the place given and the model of the images don't follow it there. "}, {"member": "50%: interstitial H, 0.6 Å into the amorphous SiO₂ from interface 1, the upper (001) face of Si₀.₅Ge₀.₅ under SiO₂ (started beside O99), from the valence edge of Si₀.₅Ge₀.₅", "note": "In HSE06's charge 0 and −1 the defect's rebonding has left Ge87 short of a bond, about 5 Å away and 1.8 Å into the Si₀.₅Ge₀.₅ from interface 1, the upper (001) face of Si₀.₅Ge₀.₅ under SiO₂. In charge 0 an unpaired electron is centred there. A carrier on such an atom counts as staying at the defect, but the place given and the model of the images don't follow it there. "}]}, {"quantity": "the formation energy of charge −1, in eV, with atoms exchanged with their elements and the Fermi level at the valence edge that each member names", "methods_and_checks": ["Plane-wave PAW DFT, with waves that fade out about a cutoff of 510 eV and end at 561, the one k-point (¼, ¼, ¼) and 0.01 eV of Gaussian smearing. The meta-GGA r²SCAN and the screened hybrid HSE06 each relaxed all the atoms, at a fixed lattice. Each cell is a periodic stack of 200 to 350 atoms or so, and a charge's images are corrected for in a model of layered dielectrics. Each charge has the lowest form that a search found near that site with the charge kept at the defect. Where a level lies outside the stack's gap, one of its charges is only metastable, and may lie several eV over a form that gives its carrier to the bands. A layer's band edges are calculated apart, in the same functional on a k-mesh, and lined up by the potential at its inner atoms. They are the bulk material's, and lack a thin layer's confinement, though a monolayer's are those of the lone sheet. A crystal's have r²SCAN's shift from spin–orbit coupling, which nothing else has, and a glass's lie in the tails of its bands. Against 10 measured levels of dangling bonds at Si and SiC under SiO₂, HSE06 was 0.58 eV off on average (28% of the gap). That failed our check, as it did no better between like cases than predicting no change. On Si its +1/0 levels were on average 0.31 eV too low (28%), and its 0/−1 levels 0.13 eV too high (12%). On SiC those of a C adatom over a second-layer C, which may not be the measured centre, were 2.01 eV too high (62%). Against 46 measured levels of main-group defects in bulk crystals, placed in the middle of such stacks' channels, HSE06 gave a value for 43, and was 0.13 eV off on average (7% of the gap). That missed our marks, but beat predicting no change between like cases. Against 24 measured levels of transition metals placed likewise, HSE06 was 0.18 eV off on average (13% of the gap). That passed our check. Against 9 measured levels in insulators, which are less surely assigned, HSE06 gave a value for 7, and was 0.54 eV off on average (8% of the insulator's calculated gap), mostly too low. That missed our marks, but beat predicting no change between like cases. Against 36 measured valence offsets at insulators, HSE06 was 0.73 eV off on average (36% of their size), mostly too low. That missed our marks, but beat predicting no change between like cases. HSE06's isotropic hyperfine couplings were a median of 22% from 9 measured ones. That missed our marks, but beat predicting no change between like cases."], "members": [{"member": "0%: interstitial H, 1.4 Å into the amorphous SiO₂ from interface 1, the upper (001) face of Si under SiO₂ (started beside O99), from the valence edge of Si", "note": "In HSE06's charge 0 and −1 the defect's rebonding has left Si88 short of a bond, about 5 Å away and 1.9 Å into the Si from interface 1, the upper (001) face of Si under SiO₂. In charge 0 an unpaired electron is centred there. A carrier on such an atom counts as staying at the defect, but the place given and the model of the images don't follow it there. "}, {"member": "25%: interstitial H, 1.4 Å into the amorphous SiO₂ from interface 1, the upper (001) face of Si₀.₇₅Ge₀.₂₅ under SiO₂ (started beside O99), from the valence edge of Si₀.₇₅Ge₀.₂₅", "note": "In HSE06's charge 0 and −1 the defect's rebonding has left Si88 short of a bond, about 5 Å away and 1.9 Å into the Si₀.₇₅Ge₀.₂₅ from interface 1, the upper (001) face of Si₀.₇₅Ge₀.₂₅ under SiO₂. In charge 0 an unpaired electron is centred there. A carrier on such an atom counts as staying at the defect, but the place given and the model of the images don't follow it there. ", "HISS": 2.0}, {"member": "50%: interstitial H, 0.6 Å into the amorphous SiO₂ from interface 1, the upper (001) face of Si₀.₅Ge₀.₅ under SiO₂ (started beside O99), from the valence edge of Si₀.₅Ge₀.₅", "note": "In HSE06's charge 0 and −1 the defect's rebonding has left Ge87 short of a bond, about 5 Å away and 1.8 Å into the Si₀.₅Ge₀.₅ from interface 1, the upper (001) face of Si₀.₅Ge₀.₅ under SiO₂. In charge 0 an unpaired electron is centred there. A carrier on such an atom counts as staying at the defect, but the place given and the model of the images don't follow it there. "}]}, {"quantity": "the level +1/0, in eV over the valence edge that each member names", "methods_and_checks": ["Plane-wave PAW DFT, with waves that fade out about a cutoff of 510 eV and end at 561, the one k-point (¼, ¼, ¼) and 0.01 eV of Gaussian smearing. The meta-GGA r²SCAN and the screened hybrid HSE06 each relaxed all the atoms, at a fixed lattice. Each cell is a periodic stack of 200 to 350 atoms or so, and a charge's images are corrected for in a model of layered dielectrics. Each charge has the lowest form that a search found near that site with the charge kept at the defect. Where a level lies outside the stack's gap, one of its charges is only metastable, and may lie several eV over a form that gives its carrier to the bands. A layer's band edges are calculated apart, in the same functional on a k-mesh, and lined up by the potential at its inner atoms. They are the bulk material's, and lack a thin layer's confinement, though a monolayer's are those of the lone sheet. A crystal's have r²SCAN's shift from spin–orbit coupling, which nothing else has, and a glass's lie in the tails of its bands. Against 10 measured levels of dangling bonds at Si and SiC under SiO₂, HSE06 was 0.58 eV off on average (28% of the gap). That failed our check, as it did no better between like cases than predicting no change. On Si its +1/0 levels were on average 0.31 eV too low (28%), and its 0/−1 levels 0.13 eV too high (12%). On SiC those of a C adatom over a second-layer C, which may not be the measured centre, were 2.01 eV too high (62%). Against 46 measured levels of main-group defects in bulk crystals, placed in the middle of such stacks' channels, HSE06 gave a value for 43, and was 0.13 eV off on average (7% of the gap). That missed our marks, but beat predicting no change between like cases. Against 24 measured levels of transition metals placed likewise, HSE06 was 0.18 eV off on average (13% of the gap). That passed our check. Against 9 measured levels in insulators, which are less surely assigned, HSE06 gave a value for 7, and was 0.54 eV off on average (8% of the insulator's calculated gap), mostly too low. That missed our marks, but beat predicting no change between like cases. Against 36 measured valence offsets at insulators, HSE06 was 0.73 eV off on average (36% of their size), mostly too low. That missed our marks, but beat predicting no change between like cases. HSE06's isotropic hyperfine couplings were a median of 22% from 9 measured ones. That missed our marks, but beat predicting no change between like cases."], "members": [{"member": "0%: interstitial H, in charge +1, 0.9 Å into the Si from interface 1, the upper (001) face of Si under SiO₂; in charge 0, 1.4 Å into the amorphous SiO₂ from interface 1, the upper (001) face of Si under SiO₂ (started beside O99), from the valence edge of Si", "note": "In HSE06's charge 0 and −1 the defect's rebonding has left Si88 short of a bond, about 5 Å away and 1.9 Å into the Si from interface 1, the upper (001) face of Si under SiO₂. In charge 0 an unpaired electron is centred there. A carrier on such an atom counts as staying at the defect, but the place given and the model of the images don't follow it there. "}, {"member": "25%: interstitial H, in charge +1, 0.9 Å into the Si₀.₇₅Ge₀.₂₅ from interface 1, the upper (001) face of Si₀.₇₅Ge₀.₂₅ under SiO₂; in charge 0, 1.4 Å into the amorphous SiO₂ from interface 1, the upper (001) face of Si₀.₇₅Ge₀.₂₅ under SiO₂ (started beside O99), from the valence edge of Si₀.₇₅Ge₀.₂₅", "note": "In HSE06's charge 0 and −1 the defect's rebonding has left Si88 short of a bond, about 5 Å away and 1.9 Å into the Si₀.₇₅Ge₀.₂₅ from interface 1, the upper (001) face of Si₀.₇₅Ge₀.₂₅ under SiO₂. In charge 0 an unpaired electron is centred there. A carrier on such an atom counts as staying at the defect, but the place given and the model of the images don't follow it there. ", "TASK": -0.07, "r²SCAN": 0.03}, {"member": "50%: interstitial H, in charge +1, 0.7 Å into the Si₀.₅Ge₀.₅ from interface 1, the upper (001) face of Si₀.₅Ge₀.₅ under SiO₂; in charge 0, 0.6 Å into the amorphous SiO₂ from interface 1, the upper (001) face of Si₀.₅Ge₀.₅ under SiO₂ (started beside O99), from the valence edge of Si₀.₅Ge₀.₅", "note": "In HSE06's charge 0 and −1 the defect's rebonding has left Ge87 short of a bond, about 5 Å away and 1.8 Å into the Si₀.₅Ge₀.₅ from interface 1, the upper (001) face of Si₀.₅Ge₀.₅ under SiO₂. In charge 0 an unpaired electron is centred there. A carrier on such an atom counts as staying at the defect, but the place given and the model of the images don't follow it there. ", "TASK": 0.3, "r²SCAN": 0.01}]}, {"quantity": "the level 0/−1, in eV over the valence edge that each member names", "methods_and_checks": ["Plane-wave PAW DFT, with waves that fade out about a cutoff of 510 eV and end at 561, the one k-point (¼, ¼, ¼) and 0.01 eV of Gaussian smearing. The meta-GGA r²SCAN and the screened hybrid HSE06 each relaxed all the atoms, at a fixed lattice. Each cell is a periodic stack of 200 to 350 atoms or so, and a charge's images are corrected for in a model of layered dielectrics. Each charge has the lowest form that a search found near that site with the charge kept at the defect. Where a level lies outside the stack's gap, one of its charges is only metastable, and may lie several eV over a form that gives its carrier to the bands. A layer's band edges are calculated apart, in the same functional on a k-mesh, and lined up by the potential at its inner atoms. They are the bulk material's, and lack a thin layer's confinement, though a monolayer's are those of the lone sheet. A crystal's have r²SCAN's shift from spin–orbit coupling, which nothing else has, and a glass's lie in the tails of its bands. Against 10 measured levels of dangling bonds at Si and SiC under SiO₂, HSE06 was 0.58 eV off on average (28% of the gap). That failed our check, as it did no better between like cases than predicting no change. On Si its +1/0 levels were on average 0.31 eV too low (28%), and its 0/−1 levels 0.13 eV too high (12%). On SiC those of a C adatom over a second-layer C, which may not be the measured centre, were 2.01 eV too high (62%). Against 46 measured levels of main-group defects in bulk crystals, placed in the middle of such stacks' channels, HSE06 gave a value for 43, and was 0.13 eV off on average (7% of the gap). That missed our marks, but beat predicting no change between like cases. Against 24 measured levels of transition metals placed likewise, HSE06 was 0.18 eV off on average (13% of the gap). That passed our check. Against 9 measured levels in insulators, which are less surely assigned, HSE06 gave a value for 7, and was 0.54 eV off on average (8% of the insulator's calculated gap), mostly too low. That missed our marks, but beat predicting no change between like cases. Against 36 measured valence offsets at insulators, HSE06 was 0.73 eV off on average (36% of their size), mostly too low. That missed our marks, but beat predicting no change between like cases. HSE06's isotropic hyperfine couplings were a median of 22% from 9 measured ones. That missed our marks, but beat predicting no change between like cases."], "members": [{"member": "0%: interstitial H, in charge 0, 1.4 Å into the amorphous SiO₂ from interface 1, the upper (001) face of Si under SiO₂; in charge −1, 1.4 Å into the amorphous SiO₂ from interface 1, the upper (001) face of Si under SiO₂ (started beside O99), from the valence edge of Si", "note": "In HSE06's charge 0 and −1 the defect's rebonding has left Si88 short of a bond, about 5 Å away and 1.9 Å into the Si from interface 1, the upper (001) face of Si under SiO₂. In charge 0 an unpaired electron is centred there. A carrier on such an atom counts as staying at the defect, but the place given and the model of the images don't follow it there. "}, {"member": "25%: interstitial H, in charge 0, 1.4 Å into the amorphous SiO₂ from interface 1, the upper (001) face of Si₀.₇₅Ge₀.₂₅ under SiO₂; in charge −1, 1.4 Å into the amorphous SiO₂ from interface 1, the upper (001) face of Si₀.₇₅Ge₀.₂₅ under SiO₂ (started beside O99), from the valence edge of Si₀.₇₅Ge₀.₂₅", "note": "In HSE06's charge 0 and −1 the defect's rebonding has left Si88 short of a bond, about 5 Å away and 1.9 Å into the Si₀.₇₅Ge₀.₂₅ from interface 1, the upper (001) face of Si₀.₇₅Ge₀.₂₅ under SiO₂. In charge 0 an unpaired electron is centred there. A carrier on such an atom counts as staying at the defect, but the place given and the model of the images don't follow it there. "}, {"member": "50%: interstitial H, in charge 0, 0.6 Å into the amorphous SiO₂ from interface 1, the upper (001) face of Si₀.₅Ge₀.₅ under SiO₂; in charge −1, 0.6 Å into the amorphous SiO₂ from interface 1, the upper (001) face of Si₀.₅Ge₀.₅ under SiO₂ (started beside O99), from the valence edge of Si₀.₅Ge₀.₅", "note": "In HSE06's charge 0 and −1 the defect's rebonding has left Ge87 short of a bond, about 5 Å away and 1.8 Å into the Si₀.₅Ge₀.₅ from interface 1, the upper (001) face of Si₀.₅Ge₀.₅ under SiO₂. In charge 0 an unpaired electron is centred there. A carrier on such an atom counts as staying at the defect, but the place given and the model of the images don't follow it there. "}]}]}